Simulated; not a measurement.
{"formula": "CsBr", "space_group": "Pm-3m", "property": "the optical frequencies, with the atoms that move in each", "method": {"name": "lattice dynamics at Γ, starting from the crystal as relaxed in r²SCAN-L", "program": "VASP 6.6.1", "run_in": "r²SCAN-L", "as_run": ["VASP calculated the vibrations at Γ from displacements in r²SCAN-L, for the relaxed crystal."], "in_general": "The harmonic frequencies at the zone centre of the primitive cell are calculated in the ground state's own method and magnetic order, for a metal or an insulator. They leave out the longitudinal shift, anharmonicity and the rest of the zone, so they can't show that a crystal is stable. Against 15 or more crystals' measurements, r²SCAN's and HSE06's highest frequency was typically 2 or 3% off, more if soft. Our DFT code gives the force constants, or VASP the forces on displaced atoms, from which our own scripts take them. The scripts impose the crystal's symmetry and the acoustic sum rule, and find the modes."}, "notes": ["VASP calculated the vibrations at Γ from displacements in r²SCAN-L, for the relaxed crystal."], "structure": {"cell": {"a": 4.303}, "sites": [["Cs", "1a", 0, 0, 0], ["Br", "1b", 0.5, 0.5, 0.5]], "relaxed_in": "r²SCAN-L", "starting_structure": "a measured one from the Crystallography Open Database"}, "values": {"lowest_optical_vibration_at_Γ_in_cm⁻¹": 70, "highest_vibration_at_Γ_without_the_longitudinal_shift_in_cm⁻¹": 70}, "notes_on_the_results": {"notes": ["Optical vibrations at Γ in cm⁻¹: 70 (×3). Its kinetic energy is 62% Br and 38% Cs. In a polar crystal these are the transverse frequencies.", "Each element's frequency in cm⁻¹, if one of its atoms moved in every primitive cell, all in step, with the other atoms held, as a root mean square over sites and directions: Cs 43 and Br 55. The root mean square of all the frequencies at Γ, with the three acoustic ones as zero, is 50 cm⁻¹."]}, "run_times": {"this_calculation": ["VASP, r²SCAN-L forces in one displaced cell for Γ phonons, 2 runs (2 atoms, 108 k-points): 36 s each on 16 vCPUs (AMD EPYC)."]}}